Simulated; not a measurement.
{"formula": "Rh6Ga5Ge", "space_group": "Cmmm", "property": "plasma frequency and Fermi velocity", "method": {"name": "r²SCAN", "program": "Our DFT code and BoltzTraP2 26.3.1", "known_error": "In our tests on 28 metals, its plasma frequencies missed the measured ones by 13% in the median and were mostly too high, most of all in the magnets Fe and FeSn, at 1.7 and 2.6 times the measured."}, "notes": ["BoltzTraP2 interpolated the bands from 3864 irreducible k-points. The sums over the Fermi surface are at 300 K, without spin–orbit coupling. The plasma frequency is Drude's, unscreened. All electrons are taken to have one mean free path λ, which isn't calculated. Correlations that make electrons heavier are left out."], "values": {"plasma_frequency_eV": 5.28, "rms_fermi_velocity_1e5_m_per_s": 6.45, "resistivity_times_mean_free_path_1e-16_ohm_m2": 12.1, "lowest_plasma_frequency_eV": 4.6, "highest_plasma_frequency_eV": 6.42, "resistivity_times_mean_free_path_along_best_axis_1e-16_ohm_m2": 7.71, "resistivity_times_mean_free_path_along_worst_axis_1e-16_ohm_m2": 17.1}, "structure": {"cell": {"a": 4.149, "b": 12.461, "c": 6.339}, "sites": [["Rh", "4k", 0, 0, 0.2553], ["Rh", "8n", 0, 0.3347, 0.2505], ["Ga", "2b", 0.5, 0, 0], ["Ga", "4i", 0, 0.1663, 0], ["Ga", "4j", 0, 0.1698, 0.5], ["Ge", "2c", 0.5, 0, 0.5]], "relaxed_in": "r²SCAN", "starting_structure": "a calculated one from the Alexandria database"}, "ground_state": {"method": "r²SCAN", "program": "our DFT code", "energy_above_hull_meV_per_atom": 54, "magnetic_order": "none"}, "repeats": [{"of": "a sum over the Fermi surface", "report": ["Fermi surface at 300 K, on the structure that our DFT code relaxed, by BoltzTraP2 on VASP's bands in r²SCAN without spin–orbit coupling.", "The plasma frequency is 6.35 eV along c, 4.52 along b and 4.47 along a, with a root mean square of 5.19. The root-mean-square velocity is 6.29 × 10⁵ m/s. On its own k-mesh and at 300 K, this sum has 0.35 states per eV and atom at the Fermi level.", "With one mean free path for all electrons, the resistivity times that path is 7.78 × 10⁻¹⁶ Ω m² along c, 17.3 along a and 17.5 along b, with a harmonic mean of 12.3.", "Each run chooses its own uniform k-mesh, which here has 9,984 points, so part of any difference from another run may be the mesh's."], "run_times": {"this_calculation": ["BoltzTraP2, band interpolation and Boltzmann transport, 4 runs (12 atoms, 7 bands): from 11 s (88 irreducible k-points) to 23 s (1,463 irreducible k-points) on 4 vCPUs (AMD EPYC), summing to 65 s."]}}], "notes_on_the_results": {"notes": ["The plasma frequency is 6.42 eV along c, 4.61 along b and 4.60 along a, with a root mean square of 5.28. On their own k-mesh, these sums have 0.35 states per eV and atom at the Fermi level.", "The resistivity times λ is 7.71 × 10⁻¹⁶ Ω m² along c, 16.9 along a and 17.1 along b, with a harmonic mean of 12.1."]}, "run_times": {"this_property": ["Our DFT code, r²SCAN single point with band energies, 13 runs (12 atoms, 288 k-points): from 11 s (bands at 220 k-points) to 31 s (bands at 966 k-points) on 16 vCPUs, summing to 4.3 min.", "BoltzTraP2, band interpolation and Boltzmann transport, 4 runs (12 atoms, 7 bands): from 10 s (88 irreducible k-points) to 27 s (1,463 irreducible k-points) on 4 vCPUs (AMD EPYC), summing to 67 s.", "BoltzTraP2, band interpolation and Boltzmann transport (12 atoms, 7 bands, 3,864 irreducible k-points): 63 s on 32 vCPUs (AMD EPYC).", "Together these used 1.8 vCPU-hours."]}}